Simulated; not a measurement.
{"material": "amorphous SiO₂/largely crystalline HfO₂ with an oxide layer of 50% Ac and 50% Ge", "family": "dipole layers between amorphous silica and largely crystalline hafnia", "design": {"dopant": "Ge", "codopant": "Ac", "share": 50}, "added_cations_1e14_per_cm2": {"Ac": 3.63, "Ge": 3.63}, "method": "Learned potentials made this structure. NEP89 quenched the two films, and PET-MAD relaxed them, and then, with every mass set to 25 u, melted the middle of the stack at 5000 K, held it at 3200 K for 4.5 ps, cooled it to 1400 K in 9 ps and then to 100 K, and relaxed it. r²SCAN at 500 eV (PAW, Γ point, dipole correction) then relaxed it for up to 12 steps, towards 0.12 eV/Å. Atoms tagged 0 stayed where the potentials put them, and those tagged 2 moved as one body. The undoped stacks' and crystalline oxides' values were calculated beforehand in the DFT code, with the same PAW files. A threshold shift is the vacuum step of a blank, which is the same stack with a layer of HfO₂, less this stack's.", "check_against_measurements": "This method missed its check: for six elements, differences between mean shifts were 0.32 V off, where 0.25 was allowed and predicting no change gives 0.44. That supports a large change's direction, and not its size. The other quantities are unchecked. No measured shift was compared for Ac. No measured shift was compared for Ge.", "limits": "There is no silicon channel, gate metal or fixed charge, and the layer was put at the interface by hand. The potentials have no explicit long-range electrostatics. PET-MAD's energies favour large dipoles more than r²SCAN's do, so it probably exaggerates differences between layers. The slab's free faces can set its gap. The melt's height is fixed by an assumed volume for each oxide, which the added thickness mostly repeats.", "note": "This is one small glass. Its step scatters from glass to glass by 0.6 to 1.2 V, depending on the layer, so only the mean of many is a prediction. A state's shares are as the DFT code divides it among the atoms, and another division would give other shares.", "zero_of_the_shifts": "The blank only adds HfO₂ to HfO₂, which should shift nothing, yet its vacuum step lies 0.26 ± 0.05 V from that of the stack with no layer, for an unknown cause. So the zero of these shifts is unsure by about that much, and those from the blank were mostly more negative than the measured ones.", "threshold_shift_of_all_cells_V": {"mean": -0.442, "standard_error": 0.082, "cells": 124, "mean_from_the_stack_with_no_layer": -0.177}, "r2SCAN": {"vacuum_step_hafnia_less_silica_eV": -1.253, "slab_gap_eV": 4.146, "highest_filled_state_shares": {"O": 0.96, "Si": 0.02, "Hf": 0.01, "Ge": 0.0, "Ac": 0.01}, "lowest_empty_state_shares": {"O": 0.52, "Si": 0.0, "Hf": 0.36, "Ge": 0.09, "Ac": 0.03}, "threshold_shift_V": -0.407, "largest_force_left_eV_per_angstrom": 0.099, "dopants": {"Ac": {"effective_coordination_number": 5.07, "oxygen_bond_angstrom": 2.489, "share_of_its_oxygens_on_Si": 0.27, "share_of_its_oxygens_on_Hf": 0.73}, "Ge": {"effective_coordination_number": 4.13, "oxygen_bond_angstrom": 1.774, "share_of_its_oxygens_on_Si": 0.13, "share_of_its_oxygens_on_Hf": 0.73}}, "Si_O_Si_bridges": 45, "oxygens_on_one_Si": 6, "O_O_bonds": 0}, "structure_from_the_learned_potentials": {"cell_angstrom": [10.5, 10.5, 29.0], "elements": "O O O O O O Si O O O O Si O Si O O O O O O Si Si O O O Si O O Si Si O O Si O O O Si Si O O O Si O Si O Si O O O O O Si Si Si O O Si Si O Si O Si O Si O O O Si O O O Si O Hf Hf O O Hf O Hf Hf O O Hf O O Hf O O O O O Hf Hf Hf O O O O O O Hf O Hf O O O Hf O Hf O Hf Hf Hf O O Hf O O O O O O Hf O O O O O O O O Hf O O O Hf Hf O O Hf Hf O O Ge Ge O Ac O O O Ge Ac Ac O Ac O O O O O O O O Ge O", "tags": "0111001010010010101010111001010000101100101101000110011100100100110111011222112211222222211111112221222212221112211111212111122211211221212221111111111111111111111111", "positions_angstrom": [[5.513, 0.102, 5.336], [9.84, 0.623, 9.67], [7.634, 10.462, 12.483], [5.968, 7.112, 10.406], [1.048, 9.253, 6.099], [4.401, 6.578, 8.224], [4.311, 3.552, 9.444], [0.268, 1.223, 5.295], [5.336, 0.811, 12.163], [9.171, 1.807, 7.281], [7.974, 6.078, 5.166], [4.14, 1.81, 11.818], [6.774, 4.021, 6.145], [9.333, 6.546, 7.908], [7.501, 2.161, 11.19], [2.059, 8.61, 8.413], [10.214, 8.837, 10.799], [5.366, 3.629, 8.226], [9.338, 6.681, 9.504], [2.837, 3.448, 8.786], [5.086, 7.731, 9.197], [8.251, 4.642, 5.945], [4.331, 4.708, 10.612], [8.147, 7.803, 11.61], [4.098, 3.211, 12.694], [6.03, 10.327, 8.35], [4.247, 4.987, 6.182], [6.485, 0.063, 9.881], [10.263, 1.562, 8.433], [2.496, 8.745, 9.937], [8.074, 7.434, 7.354], [4.642, 2.486, 5.927], [9.298, 1.867, 5.661], [9.106, 3.44, 5.223], [0.21, 0.723, 12.092], [2.879, 0.58, 5.835], [6.756, 0.778, 11.304], [1.427, 6.087, 11.269], [4.71, 0.629, 7.809], [7.489, 8.835, 5.24], [2.849, 1.102, 12.535], [4.408, 0.924, 6.219], [10.447, 6.421, 11.838], [1.386, 1.824, 12.458], [7.22, 0.104, 7.296], [3.894, 4.797, 12.206], [5.75, 8.758, 8.113], [9.016, 5.047, 7.334], [2.831, 7.26, 6.279], [1.527, 2.833, 11.172], [1.845, 10.15, 10.428], [1.318, 0.357, 6.215], [1.547, 7.996, 7.006], [1.483, 3.599, 9.7], [2.088, 7.49, 10.86], [1.27, 5.17, 9.946], [7.268, 7.373, 5.92], [4.265, 6.544, 6.602], [7.972, 9.296, 15.116], [5.257, 3.793, 6.614], [1.049, 0.831, 7.752], [6.734, 7.07, 11.859], [5.643, 7.14, 5.96], [7.098, 10.354, 5.684], [4.374, 2.144, 10.273], [4.09, 8.754, 9.996], [0.276, 7.023, 7.288], [0.257, 10.316, 10.722], [4.694, 5.638, 13.267], [0.202, 3.016, 8.959], [8.124, 0.929, 5.023], [9.513, 7.401, 10.933], [2.47, 4.826, 20.224], [0.509, 1.856, 23.547], [0.51, 7.11, 23.545], [5.762, 3.009, 23.968], [1.41, 5.671, 17.862], [0.598, 1.895, 15.987], [9.263, 8.26, 23.97], [9.26, 9.695, 22.441], [0.357, 0.475, 19.778], [5.671, 9.863, 20.248], [2.254, 8.258, 23.971], [7.509, 7.112, 23.55], [7.509, 0.606, 21.96], [4.009, 0.606, 21.958], [2.26, 4.444, 22.448], [5.76, 8.26, 23.977], [9.26, 5.818, 23.918], [0.81, 9.097, 18.732], [3.667, 2.471, 18.866], [2.367, 2.962, 16.462], [5.317, 8.459, 18.578], [2.102, 9.843, 17.342], [7.575, 0.415, 19.715], [5.363, 7.219, 16.902], [7.513, 3.332, 22.154], [4.009, 5.857, 21.963], [0.512, 5.849, 21.965], [6.114, 8.084, 13.047], [0.511, 3.323, 22.156], [4.009, 7.108, 23.549], [5.756, 0.568, 23.915], [2.258, 9.693, 22.44], [2.992, 5.731, 15.6], [0.509, 8.573, 22.147], [2.262, 5.816, 23.92], [5.761, 4.449, 22.444], [2.288, 10.464, 20.316], [4.114, 0.78, 19.873], [6.46, 7.301, 19.586], [5.759, 9.697, 22.446], [9.263, 4.447, 22.447], [7.599, 5.729, 19.81], [5.566, 4.748, 20.251], [9.276, 4.576, 20.317], [1.997, 3.695, 18.301], [4.13, 4.906, 18.172], [2.257, 3.005, 23.976], [8.984, 6.718, 18.767], [4.01, 3.331, 22.159], [7.438, 4.204, 18.43], [8.166, 1.511, 18.019], [5.62, 3.228, 18.333], [0.127, 6.844, 15.575], [9.258, 0.566, 23.914], [4.01, 8.58, 22.16], [0.509, 0.599, 21.962], [9.079, 1.409, 15.415], [9.14, 1.685, 20.221], [7.508, 5.858, 21.966], [0.564, 0.766, 17.665], [7.398, 0.578, 16.362], [9.26, 3.008, 23.973], [5.758, 5.818, 23.918], [0.842, 2.587, 19.471], [7.51, 1.862, 23.543], [9.302, 3.113, 18.847], [7.509, 8.58, 22.159], [2.258, 0.563, 23.912], [4.008, 1.858, 23.544], [6.399, 4.878, 14.139], [5.881, 0.126, 14.831], [3.734, 7.323, 19.448], [4.428, 5.777, 16.6], [1.613, 6.558, 16.318], [0.854, 2.454, 13.834], [4.163, 1.977, 15.128], [3.942, 10.092, 18.179], [5.307, 4.417, 15.942], [6.991, 9.704, 17.884], [6.818, 9.516, 13.798], [0.633, 7.006, 19.734], [8.534, 7.293, 16.451], [2.132, 0.472, 15.649], [8.726, 2.392, 13.163], [7.082, 5.581, 12.339], [9.215, 9.725, 20.293], [6.0, 1.86, 19.741], [2.344, 5.278, 12.31], [2.41, 8.068, 16.666], [5.828, 1.879, 16.857], [10.459, 3.417, 17.217], [7.81, 5.662, 15.144], [4.026, 5.692, 20.005], [6.692, 2.96, 14.047]]}, "structure_after_r2SCAN": {"cell_angstrom": [10.5, 10.5, 29.0], "elements": "O O O O O O Si O O O O Si O Si O O O O O O Si Si O O O Si O O Si Si O O Si O O O Si Si O O O Si O Si O Si O O O O O Si Si Si O O Si Si O Si O Si O Si O O O Si O O O Si O Hf Hf O O Hf O Hf Hf O O Hf O O Hf O O O O O Hf Hf Hf O O O O O O Hf O Hf O O O Hf O Hf O Hf Hf Hf O O Hf O O O O O O Hf O O O O O O O O Hf O O O Hf Hf O O Hf Hf O O Ge Ge O Ac O O O Ge Ac Ac O Ac O O O O O O O O Ge O", "tags": "0111001010010010101010111001010000101100101101000110011100100100110111011222112211222222211111112221222212221112211111212111122211211221212221111111111111111111111111", "positions_angstrom": [[5.513, 0.102, 5.336], [9.843, 0.572, 9.628], [7.662, 10.142, 12.343], [5.973, 7.079, 10.375], [1.048, 9.253, 6.099], [4.401, 6.578, 8.224], [4.31, 3.554, 9.428], [0.268, 1.223, 5.295], [5.454, 0.847, 12.156], [9.171, 1.807, 7.281], [7.974, 6.078, 5.166], [4.238, 1.786, 11.749], [6.774, 4.021, 6.145], [9.333, 6.546, 7.908], [7.798, 2.007, 11.278], [2.059, 8.61, 8.413], [10.137, 8.825, 10.877], [5.366, 3.629, 8.226], [9.363, 6.676, 9.497], [2.837, 3.448, 8.786], [5.089, 7.728, 9.195], [8.251, 4.642, 5.945], [4.289, 4.713, 10.578], [8.147, 7.57, 11.673], [4.122, 3.178, 12.644], [6.03, 10.327, 8.35], [4.247, 4.987, 6.182], [6.502, 0.109, 9.864], [10.263, 1.562, 8.433], [2.495, 8.726, 9.939], [8.074, 7.434, 7.354], [4.642, 2.486, 5.927], [9.298, 1.867, 5.661], [9.106, 3.44, 5.223], [0.241, 0.732, 12.069], [2.879, 0.58, 5.835], [6.909, 0.705, 11.338], [1.44, 6.06, 11.264], [4.71, 0.629, 7.809], [7.489, 8.835, 5.24], [2.944, 1.021, 12.398], [4.408, 0.924, 6.219], [10.465, 6.372, 11.843], [1.485, 1.755, 12.383], [7.22, 0.104, 7.296], [3.877, 4.762, 12.173], [5.75, 8.758, 8.113], [9.016, 5.047, 7.334], [2.831, 7.26, 6.279], [1.586, 2.804, 11.13], [1.8, 10.1, 10.426], [1.318, 0.357, 6.215], [1.547, 7.996, 7.006], [1.488, 3.586, 9.686], [2.087, 7.461, 10.845], [1.265, 5.152, 9.939], [7.268, 7.373, 5.92], [4.265, 6.544, 6.602], [8.229, 9.001, 14.978], [5.257, 3.793, 6.614], [1.049, 0.831, 7.752], [6.713, 6.844, 11.821], [5.643, 7.14, 5.96], [7.098, 10.354, 5.684], [4.448, 2.142, 10.217], [4.09, 8.742, 10.003], [0.276, 7.023, 7.288], [0.215, 10.288, 10.734], [4.734, 5.614, 13.171], [0.188, 3.015, 8.966], [8.124, 0.929, 5.023], [9.518, 7.35, 10.952], [2.718, 4.656, 20.052], [0.77, 1.709, 23.355], [0.77, 6.964, 23.353], [6.023, 2.862, 23.776], [1.642, 5.451, 17.664], [0.819, 1.689, 15.825], [9.524, 8.113, 23.778], [9.521, 9.548, 22.249], [0.621, 0.3, 19.601], [5.921, 9.694, 20.069], [2.515, 8.111, 23.779], [7.77, 6.965, 23.358], [7.77, 0.459, 21.768], [4.27, 0.459, 21.766], [2.52, 4.298, 22.256], [6.021, 8.113, 23.786], [9.521, 5.671, 23.727], [1.126, 8.93, 18.66], [3.93, 2.294, 18.686], [2.624, 2.711, 16.322], [5.61, 8.304, 18.407], [2.292, 9.602, 17.15], [7.831, 0.238, 19.519], [5.597, 7.067, 16.714], [7.774, 3.186, 21.962], [4.27, 5.71, 21.771], [0.773, 5.702, 21.774], [6.193, 7.78, 13.121], [0.772, 3.176, 21.964], [4.27, 6.961, 23.358], [6.017, 0.421, 23.723], [2.519, 9.546, 22.248], [3.238, 5.532, 15.447], [0.77, 8.426, 21.955], [2.523, 5.669, 23.728], [6.022, 4.302, 22.252], [2.557, 10.36, 20.159], [4.369, 0.597, 19.663], [6.717, 7.141, 19.442], [6.02, 9.55, 22.254], [9.524, 4.3, 22.255], [7.83, 5.55, 19.577], [5.818, 4.595, 20.06], [9.538, 4.463, 20.111], [2.248, 3.492, 18.116], [4.341, 4.734, 18.019], [2.518, 2.858, 23.784], [9.142, 6.482, 18.382], [4.271, 3.184, 21.967], [7.677, 4.004, 18.234], [8.45, 1.31, 17.833], [5.86, 3.042, 18.107], [0.295, 6.265, 15.235], [9.519, 0.419, 23.722], [4.271, 8.433, 21.969], [0.77, 0.452, 21.77], [9.288, 1.28, 15.226], [9.381, 1.531, 20.052], [7.769, 5.712, 21.774], [0.782, 0.532, 17.488], [7.672, 0.368, 16.184], [9.521, 2.861, 23.781], [6.018, 5.671, 23.726], [1.085, 2.384, 19.281], [7.771, 1.715, 23.351], [9.537, 2.929, 18.668], [7.77, 8.433, 21.967], [2.519, 0.416, 23.72], [4.269, 1.711, 23.352], [6.361, 4.582, 13.952], [6.097, -0.191, 14.777], [4.005, 7.156, 19.231], [4.628, 5.636, 16.485], [1.759, 6.244, 16.07], [1.064, 2.412, 13.779], [4.386, 1.581, 14.941], [4.152, 9.874, 17.979], [5.618, 4.326, 15.884], [7.227, 9.543, 17.738], [7.015, 9.234, 13.708], [0.777, 6.789, 19.512], [8.659, 6.748, 16.001], [2.302, 0.237, 15.458], [8.93, 2.776, 13.22], [7.019, 5.3, 12.112], [9.466, 9.553, 20.111], [6.263, 1.678, 19.516], [2.332, 5.239, 12.314], [2.333, 7.861, 16.362], [6.114, 1.697, 16.658], [10.7, 3.217, 17.047], [8.166, 4.934, 14.576], [4.264, 5.532, 19.817], [6.628, 2.702, 13.851]]}, "run_times": ["melt and quench of 2 cells with the learned potential PET-MAD, 64 runs (166 atoms): 2,563 to 6,130 s each on 4 vCPUs (AMD EPYC, Intel Xeon).", "r²SCAN relaxation, 128 runs (166 atoms): 280 to 3,673 s each on 16 vCPUs (AMD EPYC, Intel Xeon).", "HSE06 single point, 4 runs (166 atoms): 729 to 1,142 s each on 16 vCPUs (AMD EPYC)."]}